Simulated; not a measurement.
{"formula": "SrGa2Sb2", "space_group": "R-3m", "property": "surface energy and work function", "of": {"face": "(1 0 -1 4)", "termination": "Ga, with SrSb2 at 0.60 Å beneath it as cut"}, "method": {"name": "r²SCAN+rVV10 on a slab", "program": "dft", "known_error": "In our r²SCAN tests, work functions were 0.2 eV too low on average and up to 0.7 (37 faces of 16 crystals), and five elements' mean surface energies within 21% of measurement; compounds' are untested."}, "notes": ["The surface stress is rough: in our test on one face of a metal, it went from 0.8 to 1.9 N/m with the mesh and the thickness.", "The cut breaks 4.5 Ga–Sb (2.71 Å) and 4.5 Sr–Sb (3.34 Å) bonds per nm², for the two new faces together.", "The slab is bare and stoichiometric. A learned potential (PET-OMat) chose its cut and starting positions, from which r²SCAN+rVV10 relaxed it. A reconstruction may have been missed, and no other thickness was tried.", "The values leave out spin–orbit coupling."], "caution": "Some of these results are doubtful; see the notes after them.", "structure": {"cell": {"a": 4.351, "c": 26.609}, "sites": [["Sr", "3a", 0, 0, 0], ["Ga", "6c", 0, 0, 0.4544], ["Sb", "6c", 0, 0, 0.2505]], "relaxed_in": "r²SCAN+rVV10", "starting_structure": "a calculated one, made by putting other elements into a structure from the Materials Project or the Crystallography Open Database and relaxing it with the learned potential PET-OMat", "slab": {"atoms": 25, "thickness_A": 16.4, "surface_cell": {"a": 4.35, "b": 10.19, "gamma": 90.0}}}, "values": {"surface_energy_J_per_m2": 0.44, "work_function_eV": null, "tensile_surface_stress_averaged_over_directions_N_per_m": 0.7, "outer_atoms_move_out_from_slab_middle_A": {"Ga": -1.3}}, "ground_state": {"method": "r²SCAN+rVV10", "program": "dft", "energy_above_hull_meV_per_atom": 12, "magnetic_order": "none"}, "notes_on_the_results": {"notes": ["The crystal has next to no gap, but the slab has one of 0.56 eV, and its Fermi level is taken at the middle of that. So its levels are unreliable, and aren't given as values.", "Relaxing moves Ga atoms by up to 1.5 Å, so the values are of a face that has rearranged, and may no longer end as it was cut.", "The remaining notes are on the crystal's structure and ground state.", "The crystal lies 12 meV per atom above another structure of this formula, one built by analogy with a form of SrGa₂As₂, in space group P2/m.", "The ground state's bands, in r²SCAN+rVV10, touch or overlap only slightly, and that functional can close a real gap."]}, "run_times": {"this_property": ["The learned potential PET-OMat, first guess at the structure, which DFT may not use (5 atoms): 9 s on 4 vCPUs (AMD EPYC).", "The learned potential PET-OMat, screening and relaxations of candidate slabs, 3 runs (at most 112 atoms): from 24 s (1 face) to 2.5 min (12 faces) on 16 vCPUs (AMD EPYC), summing to 3.7 min.", "r²SCAN+rVV10 relaxation in a fixed cell, 3 runs (cell with vacuum): from 52 s (20 atoms, 45 k-points, 6 steps) to 89 s (25 atoms, 36 k-points, 10 steps) on 16 vCPUs, summing to 3.8 min.", "r²SCAN+rVV10 single point, 5 runs: from 19 s (20 atoms, 104 k-points, cell with vacuum) to 57 s (25 atoms, 78 k-points, cell with vacuum) on 16 vCPUs, summing to 3.1 min.", "r²SCAN+rVV10 single point (5 atoms, 1,404 k-points): 96 s on 4 vCPUs (Intel Xeon).", "r²SCAN+rVV10 single point with band energies, 2 runs (cell with vacuum): 65 s (20 atoms, 104 k-points, bands at 26 k-points) and 85 s (25 atoms, 78 k-points, bands at 21 k-points) on 16 vCPUs (Intel Xeon).", "Together these used 3.6 vCPU-hours.", "These runs were for 3 cuts of its faces together."]}}